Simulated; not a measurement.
{"formula": "BiInS3", "space_group": "Pnma", "property": "band gap under pressure", "method": {"name": "r²SCAN+rVV10, from cells of slightly less and more volume with the shape and atoms relaxed, at 0 K", "program": "dft", "known_error": "In our tests of r²SCAN on nine mostly stiff crystals without moments, the gap's dE/d ln V was on average 1.0 eV from the measured one and its dE/dP 7 meV per GPa, though a soft crystal's error per GPa can be many times that."}, "notes": ["The slopes leave out spin–orbit coupling, which can change them.", "The remaining notes are on the crystal's structure and ground state.", "Without spin–orbit coupling, the gap in r²SCAN+rVV10 of a compound of Pb, Bi or Po can be far wider than the real one, as it is in PbTe and Bi₂Te₃.", "With spin–orbit coupling a gap in r²SCAN+rVV10 is usually too narrow, so it needn't be nearer the real one than the gap without."], "caution": "The crystal's structure or ground state is in some doubt; see the notes after the results.", "values": {"gap_slope_with_pressure_meV_per_GPa": -49.2, "gap_slope_with_log_volume_eV": 2.12, "least_direct_gap_slope_with_log_volume_eV": 1.85, "hydrostatic_bulk_modulus_GPa": 43.1}, "structure": {"cell": {"a": 9.333, "b": 3.903, "c": 13.11}, "sites": [["Bi", "4c", 0.0166, 0.25, 0.155], ["In", "4c", 0.1571, 0.25, 0.5428], ["S", "4c", 0.1605, 0.25, 0.9776], ["S", "4c", 0.3053, 0.25, 0.7095], ["S", "4c", 0.4965, 0.25, 0.1153]], "relaxed_in": "r²SCAN+rVV10", "starting_structure": "a calculated one from the Alexandria database"}, "ground_state": {"method": "r²SCAN+rVV10", "program": "dft", "energy_above_hull_meV_per_atom": 0, "band_gap_eV": 1.73, "band_gap_with_spin_orbit_eV": 1.41, "magnetic_order": "none"}, "notes_on_the_results": {"notes": ["With 2% less and more volume (steps of 0.02 in ln V), and the shape and atoms relaxed, the pressure changes by +0.93 and −0.80 GPa, which is a bulk modulus of 43.1 GPa. Each 1% of volume changes a by 0.43%, b by 0.23% and c by 0.34%.", "The r²SCAN+rVV10 gap changes by −42 meV when squeezed and by +42 meV when stretched, so dE/d ln V is 2.12 eV and dE/dP is −49.2 meV per GPa.", "The least direct gap changes by −36 meV when squeezed and by +38 meV when stretched, so its dE/d ln V is 1.85 eV and its dE/dP is −42.9 meV per GPa.", "The remaining notes are on the crystal's structure and ground state.", "Learned potentials relaxed some other structures of this formula and put them higher, and DFT didn't calculate them, so one may still be lower."]}, "run_times": {"this_property": ["r²SCAN+rVV10 relaxation in a fixed cell, 8 runs (20 atoms, 84 k-points): from 11 s (1 step) to 30 s (7 steps) on 16 vCPUs (AMD EPYC), summing to 3.0 min.", "r²SCAN+rVV10 single point with band energies, 3 runs (20 atoms, 20 k-points): from 8 s (bands at 30 k-points) to 10 s (bands at 28 k-points) on 16 vCPUs (AMD EPYC), summing to 27 s.", "Together these used 56 vCPU-minutes."]}}